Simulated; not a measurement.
{"subject": "A step of wet etching: the Si–Si bond of Si(SiH₃)F₂–SiH₃, attacked in water by HO₂⁻, as an oxidant, with no further water molecules", "context": "The cluster is a free molecule that stands for one site of silicon, with no lattice to hold it. The etchant is met in the SC-1 clean. Clusters and etchants are crossed systematically, so this needn't be a workable etch, and one step's rate isn't a film's etch rate.", "cluster_smiles": "F[Si:1](F)([SiH3])[SiH3:2]", "etchant_smiles": "[O-:3][OH:4]", "numbered_atoms": "1 is the centre, 2 leaves it, and 3 or an atom like it attacks, and parts from 4. Protons on N, O, S and halogens are free to move, so the names are of the starting forms.", "total_charge": -1, "method": {"search": "A learned potential (OrbMol-v2), with a correction for the solvent that we fitted to DFT, searched at random for the complexes, intermediates and saddles, with protons passing directly or by way of the other molecules. It kept only paths on which the named etchant breaks the named bond, though a water may bind the centre too, and which leave the cluster's other bonds whole. So an attack by another of the molecules, on another bond or on a capping group may be faster. Most of that search ran on a quicker network that we taught to copy the potential, which then refined the lowest. All structures are closed shells, so no path by way of radicals, or of the solid's own electrons and holes, was searched.", "structures_and_vibrations": "B3LYP-D4 in PySCF, in a C-PCM continuum of water with SMD's radii (but at least 2 Å for metals), then converged the lowest candidates, followed each saddle downhill to both its ends by relaxations in short steps, and gave the vibrations, by differences of its forces. Its basis is def2-SVP on H to F, and def2-TZVP on heavier atoms without the main groups' f functions, with diffuse functions on N, chalcogens and halogens. Every structure, vibration and energy here is from DFT or beyond. ", "energies": "Final energies are single points by PySCF, in the def2-TZVPD basis with density fitting, in SMD's continuum of water at 25 °C, with SMD18's radii for Br and I and at least 2 Å for each metal. Elements past Kr have def2's scalar-relativistic core potentials, and there is no other relativity, no spin–orbit coupling and no counterpoise correction. The second continuum is C-PCM, with 1.2 times the van der Waals radii (1.32 Å for H, and at least 2.4 Å for metals) and no surface tensions. The values in a vacuum are on the same structures. There most ions with two or more negative charges don't bind their last electrons, which only the basis holds in. CCSD(T) is a composite estimate of its basis limit in a vacuum, with ωB97M-V's solvation energy added: Hartree–Fock in quadruple zeta, MP2's correlation extrapolated from triple and quadruple zeta (both by PySCF), and Psi4's DLPNO-CCSD(T) less its local MP2 in triple zeta, with its normal cut-offs, but for a tight one on pairs and looser ones on triples. The bases are jun-cc-pV(n+d)Z for H, B to F and Al to Cl, cc-pwCVnZ for the d block, and aug-cc-pwCVnZ less its highest diffuse shell for the heavier p block, with core potentials from Cu on. The d block's outer cores and the heavier p block's d shells are correlated, and other cores are frozen. On 14 small reactions of ours, the local approximation was 0.014 eV (0.6% of their mean size) from canonical CCSD(T) on average, and at most 0.04 eV (3%), and bound every complex a little too weakly. ωB97M-V was repeated in def2-QZVPPD, as a check of the basis. Psi4 repeated ωB97M-V as a second code, with PCMSolver's IEF-PCM on the same spheres, in the median of five tilings. It began from PySCF's orbitals in a small basis, and took from PySCF SMD's surface tensions and any core potentials' integrals.", "charges_and_bond_orders": "Charges, Wiberg's bond orders (both in intrinsic atomic orbitals) and frontier levels are ωB97M-V's in SMD. Atoms are numbered by their lines in that point's own structure, and angles are in degrees.", "free_energies": "A free energy adds to each method's energy the zero-point and thermal terms of a rigid rotor and harmonic oscillator, with Grimme's free-rotor entropy for soft modes, at 1 mol/L. Each state is the lowest arrangement that was found for it, with no symmetry number or entropy of conformers, so values are for one bond. Changes of conformer and of hydrogen bonds, the moves of protons away from an intermediate's centre or within the reactants' and products' complexes, and a metal's uptake of water are all taken to be fast.", "barriers_and_rates": "The barrier is the largest rise in free energy along the path, from the separate reactants, their complex, or any intermediate that is reached before that rise's top. B3LYP-D4, with estimated thermal terms, judges which minima off the path are so reached. But where such a minimum seemed deep enough to raise the barrier, and its way in lay within about 30 kJ/mol of that top, ωB97M-V at 25 °C settles it for all methods. Every method's barrier is along the path that is lowest by ωB97M-V, which needn't be its own lowest. Rates are Eyring's, with no tunnelling or recrossing. The continuum is that of pure water at 25 °C at every temperature, which is a rough stand-in for a hot or concentrated bath, and its own entropy is counted in the energy. Bringing molecules together costs a gas's entropy here, so a barrier from the separate reactants probably grows too fast with temperature, by roughly 15 kJ/mol in 100 K, and these rates give no reliable activation energy."}, "known_errors": "These calculations missed their check against measurements, in every method. On 31 measured rates of molecules in water, ωB97M-V's barriers are 13 kJ/mol (17%) off on average, which is over a hundredfold in rate. It orders 49 of 53 clearly different pairs of molecules' rates rightly, but its differences are about as far off as the measured ones are large. Against 19 etch rates of Si, Ge and their compounds, each taken as one site's barrier, it's 27 kJ/mol (30%) off, and orders only 16 of 21 clear pairs rightly, so it doesn't predict selectivities. Its 22 activation energies are 30 kJ/mol (51%) too low on average. No molecule tested an oxidation, fluoride's attack on Si, or any bond of Si or Ge but Si–O, and nothing tested HfO₂, ZrO₂, a low-k film or any III–V compound but AlN. For Si–Si and Si–H bonds, ωB97M-V's barriers are 4 kJ/mol (5%) off on average against five etch rates of silicon, in baths with no oxidant. The continuum alone hydrates a small ion too weakly, so with few waters the separate reactants lie too high, by tens of kJ/mol where there are none, and the levels above them are too low. The barrier can still be much higher, with so little water to carry a proton or hydrate the group that leaves. In our oxidations by peroxides, ωB97M-V is on average 14 kJ/mol (about 12% of the barrier) above CCSD(T) at 100 highest saddles whose O–O is over 1.7 Å, by up to 49, but on average level with it at 292 shorter ones. So a barrier with a long O–O is probably too high, and its choice between two mechanisms with unlike O–O lengths is unreliable. The products' complex is the lowest oxidised form that was found, which may lie further steps beyond the last saddle. In our own tests, three new searches in place of the one, with an earlier and less thorough way of following them up, moved 102 barriers by 4 kJ/mol (6%) on average, 13 of them by over 10, and by at most 26. Converging and vibrating the structures again in a triple-zeta basis on every atom moved 21 smaller cases' barriers by 1.2 kJ/mol (1.4%) on average, and by at most 4. The forces leave out the grid's response. Adding it, on a finer grid, moved 34 structures' free energies by 0.3 kJ/mol on average (0.4% of a typical barrier), and by at most 3.", "separate_reactants": {"about": "The zero of every level is the cluster alone at 1 mol/L, and the etchant together with its waters at 1 mol/L, each in the continuum.", "cluster": {"centre": "Si2", "centre's_charge": 1.17, "centre's_neighbours": [{"atoms": "Si2–Si5", "group": "SiH₃, which leaves", "length_ang": 2.356, "bond_order": 0.94, "charge": 0.35}, {"atoms": "Si2–F1", "group": "F", "length_ang": 1.63, "bond_order": 0.62, "charge": -0.58, "hydrogen_bonds_accepted": 0, "angle_from_the_leaving_atom": 108}, {"atoms": "Si2–F3", "group": "F", "length_ang": 1.63, "bond_order": 0.62, "charge": -0.58, "hydrogen_bonds_accepted": 0, "angle_from_the_leaving_atom": 108}, {"atoms": "Si2–Si4", "group": "SiH₃", "length_ang": 2.356, "bond_order": 0.94, "charge": 0.35, "angle_from_the_leaving_atom": 120}], "highest_filled_eV": -9.652, "lowest_empty_eV": 0.825}, "etchant_with_its_waters": {"molecules": "HO₂⁻", "highest_filled_eV": -8.118}}, "mechanism": "oxidation in several steps", "lowest_path_found": [{"point": "the reactants' complex", "molecules": "Si₃H₆F₂ + HO₂⁻", "free_energy_at_25_C_kJ_per_mol": {"ωB97M-V": 13.1, "PBE0-D3(BJ)": 18.8, "r²SCAN-D4": 12.4, "LC-ωPBE-D3(BJ)": 19.0, "CCSD(T)": 20.3, "ωB97M-V in C-PCM": 5.9}, "energy_without_thermal_terms_by_ωB97M-V_kJ_per_mol": -32.9, "centre": "Si2", "centre's_charge": 1.16, "centre's_neighbours": [{"atoms": "Si2–Si5", "group": "SiH₃, which leaves", "length_ang": 2.346, "bond_order": 0.94, "charge": 0.35}, {"atoms": "Si2–F1", "group": "F", "length_ang": 1.633, "bond_order": 0.61, "charge": -0.59, "hydrogen_bonds_accepted": 0, "angle_from_the_leaving_atom": 112}, {"atoms": "Si2–F3", "group": "F", "length_ang": 1.655, "bond_order": 0.57, "charge": -0.61, "hydrogen_bonds_accepted": 0, "angle_from_the_leaving_atom": 104}, {"atoms": "Si2–Si4", "group": "SiH₃", "length_ang": 2.35, "bond_order": 0.94, "charge": 0.35, "angle_from_the_leaving_atom": 123}]}, {"point": "held point 1", "what": "No lower saddle was found for this part, in which Si2–O7 forms. In its place this is the structure relaxed with Si2–O6 held apart, from which DFT falls to this part's other end when it's let go. But that descent doesn't close the held bond, and stops with those atoms still 2.76 Å apart.", "force_left_on_that_bond_eV_per_ang": 0.05, "free_energy_at_25_C_kJ_per_mol": {"ωB97M-V": 14.1, "PBE0-D3(BJ)": 20.5, "r²SCAN-D4": 13.8, "LC-ωPBE-D3(BJ)": 20.3, "CCSD(T)": 20.2, "ωB97M-V in C-PCM": 7.2}, "energy_without_thermal_terms_by_ωB97M-V_kJ_per_mol": -31.2, "centre": "Si2", "centre's_charge": 1.15, "centre's_neighbours": [{"atoms": "Si2–Si5", "group": "SiH₃, which leaves", "length_ang": 2.347, "bond_order": 0.94, "charge": 0.36}, {"atoms": "Si2–F1", "group": "F", "length_ang": 1.65, "bond_order": 0.58, "charge": -0.61, "hydrogen_bonds_accepted": 0, "angle_from_the_leaving_atom": 105}, {"atoms": "Si2–F3", "group": "F", "length_ang": 1.635, "bond_order": 0.61, "charge": -0.59, "hydrogen_bonds_accepted": 0, "angle_from_the_leaving_atom": 111}, {"atoms": "Si2–Si4", "group": "SiH₃", "length_ang": 2.348, "bond_order": 0.94, "charge": 0.36, "angle_from_the_leaving_atom": 123}, {"atoms": "Si2–O6", "group": "O(O)", "length_ang": 3.768, "bond_order": 0, "charge": -0.82, "hydrogen_bonds_accepted": 0, "angle_from_the_leaving_atom": 69}]}, {"point": "intermediate 1", "what": "an adduct", "molecules": "Si₃H₇O₂F₂⁻", "free_energy_at_25_C_kJ_per_mol": {"ωB97M-V": -4.7, "PBE0-D3(BJ)": 3.9, "r²SCAN-D4": -4.4, "LC-ωPBE-D3(BJ)": 2.3, "CCSD(T)": 4.1, "ωB97M-V in C-PCM": -24.7}, "energy_without_thermal_terms_by_ωB97M-V_kJ_per_mol": -56.7, "centre": "Si2", "centre's_charge": 1.16, "centre's_neighbours": [{"atoms": "Si2–Si5", "group": "SiH₃, which leaves", "length_ang": 2.346, "bond_order": 0.93, "charge": 0.34}, {"atoms": "Si2–F1", "group": "F", "length_ang": 1.654, "bond_order": 0.58, "charge": -0.6, "hydrogen_bonds_accepted": 0, "angle_from_the_leaving_atom": 117}, {"atoms": "Si2–F3", "group": "F", "length_ang": 1.703, "bond_order": 0.5, "charge": -0.64, "hydrogen_bonds_accepted": 0, "angle_from_the_leaving_atom": 96}, {"atoms": "Si2–Si4", "group": "SiH₃", "length_ang": 2.345, "bond_order": 0.93, "charge": 0.34, "angle_from_the_leaving_atom": 124}, {"atoms": "Si2–O6", "group": "OH(O)", "length_ang": 2.075, "bond_order": 0.29, "charge": -0.42, "hydrogen_bonds_accepted": 0, "angle_from_the_leaving_atom": 87}]}, {"point": "saddle 1", "what": "Between the two ends of its descents, Si5–O7 forms and Si2–O6 breaks.", "unstable_mode_per_cm": "90i", "that_mode_mostly_changes": ["Si5–O7"], "free_energy_at_25_C_kJ_per_mol": {"ωB97M-V": -4.4, "PBE0-D3(BJ)": 3.5, "r²SCAN-D4": -4.3, "LC-ωPBE-D3(BJ)": 3.0, "CCSD(T)": 5.5, "ωB97M-V in C-PCM": -27.0}, "energy_without_thermal_terms_by_ωB97M-V_kJ_per_mol": -58.4, "centre": "Si2", "centre's_charge": 1.15, "centre's_neighbours": [{"atoms": "Si2–Si5", "group": "SiH₃, which leaves", "length_ang": 2.344, "bond_order": 0.92, "charge": 0.37}, {"atoms": "Si2–F1", "group": "F", "length_ang": 1.654, "bond_order": 0.58, "charge": -0.6, "hydrogen_bonds_accepted": 0, "angle_from_the_leaving_atom": 118}, {"atoms": "Si2–F3", "group": "F", "length_ang": 1.694, "bond_order": 0.51, "charge": -0.64, "hydrogen_bonds_accepted": 0, "angle_from_the_leaving_atom": 99}, {"atoms": "Si2–Si4", "group": "SiH₃", "length_ang": 2.345, "bond_order": 0.93, "charge": 0.33, "angle_from_the_leaving_atom": 123}, {"atoms": "Si2–O6", "group": "OH(O)", "length_ang": 2.133, "bond_order": 0.26, "charge": -0.42, "hydrogen_bonds_accepted": 0, "angle_from_the_leaving_atom": 82}], "other_changing_bonds": [{"atoms": "Si5–O7", "length_ang": 2.55, "bond_order": 0.1}]}, {"point": "intermediate 2", "what": "an intermediate with the bond whole", "molecules": "Si₃H₇O₂F₂⁻", "free_energy_at_25_C_kJ_per_mol": {"ωB97M-V": -30.0, "PBE0-D3(BJ)": -30.1, "r²SCAN-D4": -34.1, "LC-ωPBE-D3(BJ)": -19.6, "CCSD(T)": -22.5, "ωB97M-V in C-PCM": -57.5}, "energy_without_thermal_terms_by_ωB97M-V_kJ_per_mol": -72.9, "centre": "Si2", "centre's_charge": 1.0, "centre's_neighbours": [{"atoms": "Si2–Si5", "group": "SiH₃(O), which leaves", "length_ang": 2.49, "bond_order": 0.76, "charge": 0.64}, {"atoms": "Si2–F1", "group": "F", "length_ang": 1.667, "bond_order": 0.58, "charge": -0.61, "hydrogen_bonds_accepted": 0, "angle_from_the_leaving_atom": 114}, {"atoms": "Si2–F3", "group": "F", "length_ang": 1.667, "bond_order": 0.58, "charge": -0.61, "hydrogen_bonds_accepted": 0, "angle_from_the_leaving_atom": 114}, {"atoms": "Si2–Si4", "group": "SiH₃", "length_ang": 2.395, "bond_order": 0.91, "charge": 0.27, "angle_from_the_leaving_atom": 122}]}, {"point": "saddle 2", "what": "Between the two ends of its descents, Si2–O7 forms, Si2–Si5 breaks and O6–O7 breaks.", "unstable_mode_per_cm": "141i", "that_mode_mostly_changes": ["O6–O7", "Si2–O7", "Si2–Si5", "Si5–O7"], "free_energy_at_25_C_kJ_per_mol": {"ωB97M-V": -7.4, "PBE0-D3(BJ)": -12.0, "r²SCAN-D4": -30.5, "LC-ωPBE-D3(BJ)": 10.8, "CCSD(T)": -4.5, "ωB97M-V in C-PCM": -36.8}, "energy_without_thermal_terms_by_ωB97M-V_kJ_per_mol": -48.6, "centre": "Si2", "centre's_charge": 1.04, "centre's_neighbours": [{"atoms": "Si2–Si5", "group": "SiH₃(O), which leaves", "length_ang": 2.48, "bond_order": 0.66, "charge": 0.66}, {"atoms": "Si2–F1", "group": "F", "length_ang": 1.656, "bond_order": 0.59, "charge": -0.61, "hydrogen_bonds_accepted": 0, "angle_from_the_leaving_atom": 114}, {"atoms": "Si2–F3", "group": "F", "length_ang": 1.656, "bond_order": 0.59, "charge": -0.6, "hydrogen_bonds_accepted": 0, "angle_from_the_leaving_atom": 120}, {"atoms": "Si2–Si4", "group": "SiH₃", "length_ang": 2.391, "bond_order": 0.9, "charge": 0.27, "angle_from_the_leaving_atom": 114}, {"atoms": "Si2–O7", "group": "O(O)(Si)", "length_ang": 2.609, "bond_order": 0.14, "charge": -0.59, "hydrogen_bonds_accepted": 0, "angle_from_the_leaving_atom": 41}], "other_changing_bonds": [{"atoms": "Si5–O7", "length_ang": 1.772, "bond_order": 0.54}, {"atoms": "O6–O7", "length_ang": 1.531, "bond_order": 0.89}]}, {"point": "the products' complex", "molecules": "Si₃H₇O₂F₂⁻", "free_energy_at_25_C_kJ_per_mol": {"ωB97M-V": -631.1, "PBE0-D3(BJ)": -601.4, "r²SCAN-D4": -623.5, "LC-ωPBE-D3(BJ)": -618.2, "CCSD(T)": -633.8, "ωB97M-V in C-PCM": -660.0}, "energy_without_thermal_terms_by_ωB97M-V_kJ_per_mol": -690.4, "centre": "Si2", "centre's_charge": 1.61, "centre's_neighbours": [{"atoms": "Si2–Si5", "group": "SiH₃(O), which leaves", "length_ang": 3.047, "bond_order": 0, "charge": 1.03}, {"atoms": "Si2–F1", "group": "F", "length_ang": 1.744, "bond_order": 0.45, "charge": -0.66, "hydrogen_bonds_accepted": 0}, {"atoms": "Si2–F3", "group": "F", "length_ang": 1.753, "bond_order": 0.45, "charge": -0.67, "hydrogen_bonds_accepted": 0}, {"atoms": "Si2–Si4", "group": "SiH₃", "length_ang": 2.351, "bond_order": 0.86, "charge": 0.26}, {"atoms": "Si2–O6", "group": "O(Si)", "length_ang": 1.68, "bond_order": 0.66, "charge": -1.02, "hydrogen_bonds_accepted": 0}, {"atoms": "Si2–O7", "group": "OH", "length_ang": 1.683, "bond_order": 0.71, "charge": -0.92, "hydrogen_bonds_accepted": 0}]}], "another_path": {"mechanism": "oxidation in several steps", "points": ["the reactants' complex", "held point 1", "intermediate 1", "saddle 1", "intermediate 2", {"point": "saddle 3", "what": "Between the two ends of its descents, Si2–O6 forms and Si5–O6 breaks.", "unstable_mode_per_cm": "89i", "that_mode_mostly_changes": ["Si2–O6", "Si5–O6"], "free_energy_at_25_C_kJ_per_mol": {"ωB97M-V": -11.4, "PBE0-D3(BJ)": -9.8, "r²SCAN-D4": -17.8, "LC-ωPBE-D3(BJ)": -4.4, "CCSD(T)": -5.3, "ωB97M-V in C-PCM": -35.9}, "energy_without_thermal_terms_by_ωB97M-V_kJ_per_mol": -61.8, "centre": "Si2", "centre's_charge": 1.13, "centre's_neighbours": [{"atoms": "Si2–Si5", "group": "SiH₃(O), which leaves", "length_ang": 2.327, "bond_order": 0.92, "charge": 0.46}, {"atoms": "Si2–F1", "group": "F", "length_ang": 1.649, "bond_order": 0.58, "charge": -0.6, "hydrogen_bonds_accepted": 0, "angle_from_the_leaving_atom": 115}, {"atoms": "Si2–F3", "group": "F", "length_ang": 1.643, "bond_order": 0.61, "charge": -0.6, "hydrogen_bonds_accepted": 0, "angle_from_the_leaving_atom": 110}, {"atoms": "Si2–Si4", "group": "SiH₃", "length_ang": 2.351, "bond_order": 0.94, "charge": 0.33, "angle_from_the_leaving_atom": 116}, {"atoms": "Si2–O6", "group": "O(O)(Si)", "length_ang": 2.664, "bond_order": 0.11, "charge": -0.62, "hydrogen_bonds_accepted": 0, "angle_from_the_leaving_atom": 49}], "other_changing_bonds": [{"atoms": "Si5–O6", "length_ang": 2.079, "bond_order": 0.25}]}, {"point": "intermediate 3", "what": "an adduct", "molecules": "Si₃H₇O₂F₂⁻", "free_energy_at_25_C_kJ_per_mol": {"ωB97M-V": -81.0, "PBE0-D3(BJ)": -77.2, "r²SCAN-D4": -88.9, "LC-ωPBE-D3(BJ)": -75.3, "CCSD(T)": -75.9, "ωB97M-V in C-PCM": -109.0}, "energy_without_thermal_terms_by_ωB97M-V_kJ_per_mol": -129.8, "centre": "Si2", "centre's_charge": 1.2, "centre's_neighbours": [{"atoms": "Si2–Si5", "group": "SiH₃, which leaves", "length_ang": 2.369, "bond_order": 0.88, "charge": 0.3}, {"atoms": "Si2–F1", "group": "F", "length_ang": 1.752, "bond_order": 0.44, "charge": -0.66, "hydrogen_bonds_accepted": 0, "angle_from_the_leaving_atom": 88}, {"atoms": "Si2–F3", "group": "F", "length_ang": 1.672, "bond_order": 0.56, "charge": -0.61, "hydrogen_bonds_accepted": 0, "angle_from_the_leaving_atom": 121}, {"atoms": "Si2–Si4", "group": "SiH₃", "length_ang": 2.359, "bond_order": 0.9, "charge": 0.29, "angle_from_the_leaving_atom": 126}, {"atoms": "Si2–O6", "group": "O(O)", "length_ang": 1.797, "bond_order": 0.54, "charge": -0.58, "hydrogen_bonds_accepted": 0, "angle_from_the_leaving_atom": 86}]}, {"point": "saddle 4", "what": "Between the two ends of its descents, Si2–O6 forms, Si5–O7 forms, Si2–Si5 breaks and O6–O7 breaks.", "unstable_mode_per_cm": "423i", "that_mode_mostly_changes": ["O6–O7", "Si5–O7"], "free_energy_at_25_C_kJ_per_mol": {"ωB97M-V": -50.1, "PBE0-D3(BJ)": -63.2, "r²SCAN-D4": -97.9, "LC-ωPBE-D3(BJ)": -29.2, "CCSD(T)": -59.9, "ωB97M-V in C-PCM": -78.5}, "energy_without_thermal_terms_by_ωB97M-V_kJ_per_mol": -95.1, "centre": "Si2", "centre's_charge": 1.33, "centre's_neighbours": [{"atoms": "Si2–Si5", "group": "SiH₃, which leaves", "length_ang": 2.473, "bond_order": 0.65, "charge": 0.27}, {"atoms": "Si2–F1", "group": "F", "length_ang": 1.66, "bond_order": 0.56, "charge": -0.61, "hydrogen_bonds_accepted": 0, "angle_from_the_leaving_atom": 92}, {"atoms": "Si2–F3", "group": "F", "length_ang": 1.703, "bond_order": 0.49, "charge": -0.62, "hydrogen_bonds_accepted": 0, "angle_from_the_leaving_atom": 165}, {"atoms": "Si2–Si4", "group": "SiH₃", "length_ang": 2.359, "bond_order": 0.88, "charge": 0.27, "angle_from_the_leaving_atom": 97}, {"atoms": "Si2–O6", "group": "OH(O)", "length_ang": 2.885, "bond_order": 0.04, "charge": -0.57, "hydrogen_bonds_accepted": 0, "angle_from_the_leaving_atom": 101}, {"atoms": "Si2–O7", "group": "O(O)", "length_ang": 1.689, "bond_order": 0.71, "charge": -0.59, "hydrogen_bonds_accepted": 0, "angle_from_the_leaving_atom": 72}], "other_changing_bonds": [{"atoms": "Si5–O7", "length_ang": 2.519, "bond_order": 0.16}, {"atoms": "O6–O7", "length_ang": 1.643, "bond_order": 0.78}]}, "the products' complex"], "barrier_at_25_C_kJ_per_mol": {"ωB97M-V": 30.9, "PBE0-D3(BJ)": 20.5, "r²SCAN-D4": 16.3, "LC-ωPBE-D3(BJ)": 46.1, "CCSD(T)": 20.3, "ωB97M-V in C-PCM": 30.5}}, "net_reaction": {"about": "That bond's reaction with the neutral reagent, between separate molecules in the continuum with no explicit water, each at 1 mol/L but for water, which is pure. The path's own products may differ from these, as by taking up water. Against eight measured equilibria, ωB97M-V's net reactions are 28 kJ/mol (109%) too favourable for the four in which HF replaces a borate's OH, and 6 (47%) off on average for the rest.", "smiles": "F[Si](F)([SiH3])[SiH3] + OO >> F[Si](F)([SiH3])O[SiH3] + O", "free_energy_at_25_C_kJ_per_mol": {"ωB97M-V": -549.8, "PBE0-D3(BJ)": -523.6, "r²SCAN-D4": -539.0, "LC-ωPBE-D3(BJ)": -538.9, "CCSD(T)": -560.7, "ωB97M-V in C-PCM": -552.3}, "energy_without_thermal_terms_by_ωB97M-V_kJ_per_mol": -565.6}, "other_saddles_or_held_points": {"about": "These are the structures' own B3LYP-D4 energies, with no thermal terms, above the reactants' complex. None is on the paths above.", "list": [{"between": ["the reactants' complex", "intermediate 3"], "is_a_saddle": false, "energy_kJ_per_mol": 16.4, "changing_bonds_ang": ["Si–O 3.77"]}]}, "starts_in_the_search": 10877, "series": ["Si–SiH₃, with F or SiH₃ on the centre, in which what changes is the number of SiH₃ groups on the centre", "Si(SiH₃)–SiH₃, with H or F on the centre, in which what changes is the number of F groups on the centre", "Si(SiH₃)–SiH₃, with OH or F on the centre, in which what changes is the number of F groups on the centre", "MF₂ with two M′H₃ groups, one of which leaves, in which what changes is the elements M and M′", "Si(SiH₃)F₂–SiH₃ with each etchant"], "structures_ang": {"the separate cluster": ["F 0.910 0.989 1.767", "Si 0.670 0.075 0.439", "F 2.112 -0.649 0.212", "Si 0.292 1.518 -1.384", "Si -0.909 -1.588 0.980", "H 1.452 2.432 -1.536", "H -0.944 2.298 -1.127", "H 0.124 0.700 -2.611", "H -2.196 -0.929 1.316", "H -0.420 -2.374 2.141", "H -1.090 -2.474 -0.197"], "the reactants' complex": ["F -1.831 0.053 1.244", "Si -0.411 0.649 0.700", "F -0.392 2.069 1.551", "Si 1.400 -0.565 1.577", "Si -0.542 1.326 -1.543", "O -1.684 -2.182 -1.017", "O -0.439 -1.578 -0.502", "H 0.898 -1.705 2.386", "H 2.254 -1.078 0.477", "H 2.234 0.304 2.451", "H 0.643 0.806 -2.271", "H -0.548 2.810 -1.654", "H -1.777 0.798 -2.174", "H 0.196 -1.705 -1.226"], "held point 1": ["F 0.183 -1.049 -2.428", "Si -0.214 -0.340 -0.991", "F -1.811 -0.100 -1.248", "Si 0.944 1.703 -0.973", "Si 0.123 -2.005 0.629", "O -0.445 1.080 2.492", "O -1.043 0.869 1.156", "H 1.702 1.845 0.294", "H 1.904 1.763 -2.108", "H -0.018 2.826 -1.108", "H -1.150 -2.285 1.341", "H 1.148 -1.555 1.601", "H 0.600 -3.262 -0.009", "H -1.924 0.510 1.353"], "intermediate 1": ["F -1.371 -1.865 0.313", "Si -0.685 -0.433 -0.151", "F -1.885 -0.119 -1.319", "Si -1.184 1.459 1.143", "Si 1.098 -0.567 -1.669", "O 0.697 -0.869 1.334", "O 1.696 0.182 1.099", "H -2.662 1.671 1.161", "H -0.595 2.670 0.508", "H -0.725 1.393 2.553", "H 0.584 -1.107 -2.966", "H 1.663 0.771 -1.986", "H 2.190 -1.477 -1.237", "H 1.178 -1.709 1.217"], "saddle 1": ["F -1.149 -1.945 0.620", "Si -0.695 -0.503 -0.050", "F -2.048 -0.411 -1.065", "Si -1.222 1.406 1.206", "Si 0.995 -0.518 -1.674", "O 0.981 -0.681 1.258", "O 1.826 0.312 0.590", "H -0.464 1.546 2.476", "H -2.676 1.410 1.538", "H -0.969 2.617 0.377", "H 0.362 -1.063 -2.930", "H 1.488 0.818 -2.101", "H 2.110 -1.465 -1.410", "H 1.463 -1.524 1.165"], "intermediate 2": ["F 2.585 0.399 1.038", "Si 1.412 0.144 -0.118", "F 2.176 0.830 -1.431", "Si 1.636 -2.197 -0.570", "Si -0.795 1.163 0.423", "O -2.344 2.063 0.818", "O -3.498 1.169 0.762", "H 0.816 -2.586 -1.753", "H 1.147 -3.009 0.582", "H 3.041 -2.619 -0.846", "H -0.142 2.497 0.648", "H -1.292 0.723 -0.921", "H -0.956 0.173 1.532", "H -3.787 1.250 -0.164"], "saddle 2": ["F 1.292 -0.048 1.998", "Si -0.006 0.141 0.988", "F -1.207 -0.513 1.921", "Si -0.449 2.486 1.123", "Si 0.369 -0.671 -1.325", "O 0.522 -3.480 -0.943", "O 0.338 -2.108 -0.289", "H -0.749 2.906 2.522", "H 0.713 3.289 0.650", "H -1.621 2.852 0.280", "H 0.943 -1.450 -2.491", "H -0.972 -0.238 -1.846", "H 1.234 0.574 -1.516", "H -0.406 -3.742 -1.072"], "the products' complex": ["F 0.956 0.924 -0.887", "Si 0.543 -0.524 -0.008", "F 0.140 -2.007 0.838", "Si -0.898 -1.246 -1.720", "Si -0.290 1.991 1.496", "O -0.079 0.378 1.265", "O 2.181 -0.907 0.056", "H -0.518 -2.599 -2.222", "H -0.975 -0.358 -2.916", "H -2.295 -1.381 -1.207", "H 1.000 2.726 1.531", "H -0.956 2.157 2.812", "H -1.159 2.591 0.452", "H 2.347 -1.746 0.510"], "saddle 3": ["F 0.446 0.398 -2.677", "Si -0.090 0.154 -1.137", "F -1.637 0.690 -1.274", "Si -0.216 -2.171 -0.809", "Si 1.017 1.367 0.511", "O -0.241 0.056 1.521", "O -1.525 0.650 1.871", "H -0.207 -2.926 -2.093", "H 0.955 -2.616 -0.009", "H -1.460 -2.520 -0.075", "H 1.932 2.306 -0.284", "H 0.254 2.425 1.252", "H 2.077 0.592 1.218", "H -1.303 1.595 1.987"], "intermediate 3": ["F 1.937 -0.494 -0.696", "Si 0.261 -0.453 -0.186", "F 0.004 -1.886 -1.009", "Si -0.157 1.454 -1.509", "Si 1.047 -0.466 2.049", "O -1.389 -0.534 0.523", "O -2.433 -0.521 -0.507", "H -0.393 1.097 -2.940", "H -1.326 2.261 -1.063", "H 1.018 2.375 -1.508", "H 1.942 -1.641 2.266", "H 1.883 0.746 2.290", "H 0.020 -0.500 3.127", "H -2.413 -1.438 -0.836"], "saddle 4": ["F 1.946 0.636 -0.906", "Si 0.510 0.566 -0.077", "F 0.921 1.947 0.830", "Si 0.548 -0.899 1.771", "Si -0.470 -1.030 -1.693", "O -1.465 2.668 -0.100", "O -0.908 1.242 -0.697", "H 1.636 -0.606 2.746", "H 0.697 -2.314 1.332", "H -0.749 -0.799 2.498", "H -0.770 -0.521 -3.063", "H 0.506 -2.152 -1.884", "H -1.717 -1.668 -1.179", "H -0.685 2.930 0.424"]}, "run_times": ["search by a learned potential (OrbMol-v2) plus a model of solvation, 3 runs (11 to 14 atoms): 17 to 1,024 s each on 16 vCPUs (AMD EPYC, Intel Xeon).", "convergence of saddles, with the descents to their ends, by B3LYP-D4 in C-PCM water, in PySCF, 6 runs (14 atoms): 366 to 718 s each on 4 vCPUs (AMD EPYC).", "relaxation of the lowest candidates by B3LYP-D4 in C-PCM water, in PySCF, 10 runs (3 to 14 atoms): 15 to 258 s each on 4 vCPUs (AMD EPYC).", "vibrations by B3LYP-D4 in C-PCM water, in PySCF, 10 runs (14 atoms): 123 to 202 s each on 16 vCPUs (AMD EPYC, Intel Xeon).", "def2-TZVPD single points in PySCF, in four functionals in SMD water, and in ωB97M-V also in C-PCM and a vacuum, 18 runs (3 to 14 atoms): 17 to 327 s each on 4 vCPUs (AMD EPYC, Intel Xeon).", "vibrations by B3LYP-D4 in C-PCM water, in PySCF, 5 runs (3 to 12 atoms): 7 to 282 s each on 4 vCPUs (AMD EPYC).", "search by a learned potential (OrbMol-v2) plus a model of solvation, 3 runs (3 to 4 atoms): 10 to 60 s each on 4 vCPUs (AMD EPYC).", "ωB97M-V/def2-QZVPPD single point in SMD water, in PySCF, 12 runs (3 to 14 atoms): 8 to 251 s each on 4 vCPUs (AMD EPYC, Intel Xeon)."]}